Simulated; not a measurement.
{"formula": "Sr3Pt2Ga4", "space_group": "C2/m", "property": "electric field gradients and quadrupole couplings", "method": {"name": "r²SCAN", "program": "dft", "known_error": "These runs use's own PAW data, which differ from the ground state's."}, "notes": ["The gradients are for atoms at rest. Vzz is the tensor's principal value of largest size. A coupling is the size of eQVzz/h, for the isotope's tabulated quadrupole moment Q (Stone, IAEA, INDC(NDS)-0833, 2021). A site's number counts its element's sites in the structure's order.", "Spin–orbit coupling is left out, which can move the gradients at and beside Pt. In our tests it moved some heavy elements' by next to nothing, and Bi's in Bi₂Se₃ by over half.", "We haven't compared a gradient at Pt with measurement, so the known error doesn't cover it."], "caution": "Some of these results are doubtful; see the notes after them.", "structure": {"cell": {"a": 11.84, "b": 4.309, "c": 8.829, "beta": 100.39}, "sites": [["Sr", "2a", 0, 0, 0], ["Sr", "4i", 0.3293, 0, 0.3391], ["Pt", "4i", 0.3872, 0, 0.7235], ["Ga", "4i", 0.0529, 0, 0.3804], ["Ga", "4i", 0.2755, 0, 0.9397]], "relaxed_in": "r²SCAN", "starting_structure": "a calculated one from the Alexandria database"}, "values": {"sites": {"Sr1": {"Vzz_1e21_V_per_m2": -3.94, "asymmetry": 0.01, "isotope": "87Sr", "quadrupole_coupling_size_MHz": 29.0, "highest_NQR_line_MHz": 4.84}, "Sr2": {"Vzz_1e21_V_per_m2": -3.14, "asymmetry": 0.02, "isotope": "87Sr", "quadrupole_coupling_size_MHz": 23.2, "highest_NQR_line_MHz": 3.86}, "Pt": {"Vzz_1e21_V_per_m2": 25.2, "asymmetry": 0.45, "Vzz_axis": "at 89° to its shortest bond (to Ga)"}, "Ga1": {"Vzz_1e21_V_per_m2": 9.27, "asymmetry": 0.42, "isotope": "69Ga", "quadrupole_coupling_size_MHz": 38.3, "highest_NQR_line_MHz": 19.7}, "Ga2": {"Vzz_1e21_V_per_m2": 8.96, "asymmetry": 0.04, "isotope": "69Ga", "quadrupole_coupling_size_MHz": 37.1, "highest_NQR_line_MHz": 18.5}}}, "ground_state": {"method": "r²SCAN", "program": "dft", "energy_above_hull_meV_per_atom": 44, "magnetic_order": "none"}, "notes_on_the_results": {"notes": ["By Löwdin's projections in the DFT code, Pt's d orbitals hold 9.08 electrons, and dxy + dx²−y² − (dxz + dyz)/2 − dz² is −0.13, with z along the axis of Vzz. These counts move charge from anions to cations, so they compare only between sites with like neighbours, and to about 0.03 electron. A positive imbalance makes Vzz more positive, but uneven p orbitals, which aren't counted, often outweigh it.", "The gradient at Pt is what is left of large parts that cancel.", "At Sr1, Sr2, Ga1 and Ga2, a coarser mesh of k-points may change the gradient by up to a quarter, or by 0.04 × 10²¹ V/m² where it is small.", "The remaining notes are on the crystal's structure and ground state.", "Another structure of this formula, one from Alexandria in space group C2/m too but with its atoms arranged differently, lies 6 meV per atom below the crystal."]}, "run_times": {"this_property": ["r²SCAN single point with electric field gradients (9 atoms, 1,920 k-points): 69 s on 16 vCPUs (Intel Xeon).", "r²SCAN single point with electric field gradients on a coarser k-mesh as a check (9 atoms, 960 k-points): 1.9 min on 4 vCPUs (Intel Xeon).", "r²SCAN single point (9 atoms, 450 k-points): 16 s on 16 vCPUs (AMD EPYC).", "Together these used 30 vCPU-minutes."]}}